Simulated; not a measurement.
{"material": "amorphous In₈₇W₁₃ oxide", "nominal_atomic_percent": {"In": 32.28, "O": 62.89, "W": 4.82}, "how_its_cells_were_made": "The learned potential PET-MAD-S 1.6 cooled 6 melts of about 99 atoms (starting temperature 3200 to 3600 K) at 70 to 240 K/ps, with its pressure corrected to DFT's, to 45% of their starting temperature, and then to 300 K in a few ps. VASP, in r²SCAN+rVV10 without spin, then relaxed each glass's atoms and volume at 0 K. Springs kept the hot anions from pairing. So fast a quench leaves more disorder than a real glass has, and the composition may really crystallise or unmix.", "cell": "Number 1 of 5. One cell's values scatter about the glass's.", "atoms_in_the_cell": {"In": 32, "O": 63, "W": 5}, "structure": {"method": "A learned potential's quench, last relaxed in r²SCAN+rVV10 by our DFT code.", "cubic_cell_side_angstrom": 11.02, "positions_angstrom": {"In": [[6.96, 8.07, 9.94], [0.37, 3.72, 5.13], [8.99, 11.01, 7.97], [7.51, 8.62, 5.29], [10.5, 6.78, 4.87], [3.47, 5.48, 5.29], [7.17, 6.63, 2.16], [1.29, 1.81, 2.73], [7.91, 9.74, 1.84], [5.91, 4.13, 7.72], [2.7, 0.47, 10.61], [10.23, 4.23, 2.25], [4.29, 5.48, 10.53], [8.84, 6.59, 7.69], [1.68, 3.71, 10.73], [9.66, 1.85, 0.04], [9.98, 5.94, 10.56], [7.62, 2.11, 3.12], [4.29, 8.67, 1.46], [1.3, 6.16, 7.79], [6.69, 1.17, 6.19], [7.68, 4.83, 5.16], [9.94, 0.19, 4.69], [2.05, 5.8, 2.12], [7.37, 4.22, 0.08], [2.24, 8.2, 10.19], [0.96, 1.55, 7.75], [0.83, 9.16, 6.61], [4.84, 4.29, 2.67], [9.26, 3.26, 8.21], [4.48, 0.78, 2.77], [4.03, 9.64, 5.14]], "O": [[7.7, 1.64, 7.92], [4.73, 9.8, 3.14], [6.99, 7.92, 7.62], [5.69, 2.37, 2.39], [6.16, 10.92, 1.03], [1.3, 5.58, 5.71], [5.58, 5.67, 6.39], [1.23, 4.0, 3.18], [10.52, 2.1, 3.97], [0.74, 10.89, 3.49], [2.09, 8.99, 4.95], [0.7, 7.12, 3.2], [7.54, 2.69, 5.06], [5.02, 2.41, 6.94], [5.0, 0.54, 5.17], [7.94, 4.58, 7.26], [4.17, 3.59, 4.69], [0.5, 5.19, 0.77], [2.0, 2.05, 9.48], [10.19, 1.4, 9.05], [4.37, 9.19, 7.37], [8.28, 0.16, 3.32], [8.64, 2.97, 1.62], [10.59, 9.23, 1.78], [8.1, 10.5, 6.05], [2.26, 3.17, 6.42], [5.08, 7.13, 9.17], [3.2, 7.02, 0.6], [0.37, 2.48, 0.95], [4.72, 1.1, 9.88], [8.09, 6.36, 9.64], [10.47, 9.0, 4.62], [5.86, 5.33, 1.0], [2.69, 0.69, 6.77], [10.5, 5.38, 8.54], [10.66, 7.45, 6.87], [5.5, 8.12, 5.43], [2.88, 1.12, 1.5], [9.7, 9.34, 8.98], [2.42, 5.25, 9.41], [7.8, 8.26, 3.27], [8.67, 8.46, 0.27], [3.74, 6.05, 3.33], [9.16, 10.89, 0.36], [5.72, 4.16, 9.69], [3.27, 4.25, 1.03], [0.16, 7.75, 10.65], [10.84, 10.98, 6.71], [2.9, 1.43, 4.15], [6.66, 5.09, 3.46], [3.42, 6.7, 6.98], [8.8, 5.62, 1.3], [6.99, 10.22, 9.37], [7.34, 1.97, 10.59], [2.28, 9.03, 2.14], [10.66, 2.84, 6.81], [9.73, 4.87, 4.27], [8.45, 6.79, 5.59], [1.71, 8.24, 8.27], [3.64, 9.65, 10.69], [9.22, 3.8, 10.21], [6.23, 8.16, 0.93], [0.79, 10.36, 10.57]], "W": [[10.26, 9.39, 10.71], [5.06, 7.55, 7.31], [0.79, 9.08, 3.09], [3.54, 2.05, 5.79], [6.3, 0.56, 10.39]]}}, "density": {"method": "The volume that VASP's r²SCAN+rVV10 gave after the learned potential's quench.", "known_error": "It was 4% from the measured density (root mean square) in 45 oxide glasses and dense films.", "g_per_cm3": 6.95}, "thermal_conductivity": {"method": "Calculated by the harmonic theory of Allen and Feldman, in r²SCAN+rVV10 without spin, by our plane-wave PAW DFT code. That relaxed the cell's atoms again at its volume, to 0.003 eV/Å, and found its force constants by perturbation theory, at 500 eV and Γ. They were interpolated to 4×4×4 wavevectors, with the long-ranged forces of the Born charges. A mode's diffusivity sums its couplings to the others by the heat flux, and we gave that sum's delta function a Gaussian's standard deviation of 0.98 meV, which is four spacings of the lower half of the modes. The modes have Bose–Einstein statistics, and the structure is frozen at every temperature. Anharmonicity, the long free paths of sound waves, any electrons' heat and a film's interfaces are left out.", "known_error": "It usually reads low, and it failed its check on films. For about 55 bulk oxide glasses at room temperature, it gave a median 0.8 of the measured value, and 0.65 to 1.1 for eight in ten. About a quarter of those were measured as diffusivities, which we multiplied by our own heat capacities. For 19 oxide and nitride films the median was 0.8 too, but that range was 0.5 to 1.6, and it predicted the changes between one laboratory's films no better than assuming none. In–Zn and In–Ga–Zn oxides read 0.45 to 0.75, and no oxide of Hf or Zr could be checked. Other temperatures are nearly unchecked, and the cold values can be much lower still, as Si₃N₄'s was at 100 K.", "cautions": ["Some of these results are doubtful; see the notes after them."], "at_300_k_w_per_m_k": 0.727, "along_x_y_and_z_at_300_k_w_per_m_k": [0.715, 0.706, 0.761], "by_temperature_w_per_m_k": {"100 K": 0.417, "150 K": 0.542, "200 K": 0.627, "250 K": 0.686, "300 K": 0.727, "400 K": 0.777, "500 K": 0.804, "600 K": 0.82}, "notes_on_the_results": {"cautions": ["In this cell, the Bragg reflections are near or over our limit for a glass, so there may be some crystalline order."]}}, "dielectric_response": {"method": "Perturbation theory in r²SCAN+rVV10 by our DFT code, on a shifted 2×2×2 mesh, with the ions' part from the harmonic modes at Γ. One soft mode can dominate that part in a cell.", "known_error": "These weren't themselves checked against measurements. In 356 oxide cells both constants were a median 2% above those of a method in VASP, whose static constant erred by about 25% against measured oxides. That one was 1.6 to 1.8 times too high for five of nine films with much La or Zr, and only 0.4 to 0.6 of the four highest measured constants, those of Nb₂O₅, SrTa₂O₆, LaLuO₃ and a bismuth borate.", "electronic_dielectric_constant": 4.45, "static_dielectric_constant": 20.9, "mean_born_charges_e": {"In": 3.35, "O": -2.19, "W": 6.13}}, "notes_on_the_results": {"remarks": ["1 of the 6 melts showed Bragg peaks at first, and ended amorphous only when cooled again, faster.", "One melt gave no relaxation. The relaxation stalled."]}, "run_times": ["r²SCAN+rVV10 relaxation, perturbation theory with a field and Allen–Feldman sums in our DFT code (100 atoms): 649 s on 16 vCPUs (AMD EPYC)."]}